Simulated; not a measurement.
{"formula": "In3NpCl7", "space_group": "Cm", "property": "band gap", "method": {"name": "HSE06, without phonons or spin–orbit coupling", "program": "dft", "known_error": "We have no test on such magnets, and in our tests on four magnetic dioxides of actinides HSE06 missed the measured gap by 0.3 eV on average."}, "notes": ["The least direct gap is taken within one spin.", "HSE06's band edges were sought on its k-mesh, at points where the ground state's bands lie at or near their edges, and where its own levels pointed to a narrower gap. So a place that symmetry doesn't fix is usually taken from those bands, and is only rough.", "HSE06 with spin–orbit coupling isn't set up here for magnets.", "Spin–orbit coupling, which is left out, splits a partly filled f shell, and may change this gap markedly.", "Coordinates of k are in the reciprocal axes of the conventional cell.", "The remaining notes are on the crystal's structure and ground state.", "A partly filled 5f shell has several states in r²SCAN, and a calculation can end in one that is up to 0.1 eV per atom above the lowest, with another gap and another ranking of the magnetic orders.", "The ground state's moments on neptunium are the spins alone, without the orbital moments that spin–orbit coupling brings. The real moments on neptunium, and their order, may be quite different, or they may vanish.", "r²SCAN puts the filled 5f levels of neptunium too high and the empty ones too low, so the real gap may be much wider than r²SCAN's, as it was by 1.5 to 2 eV in our tests of three dioxides.", "r²SCAN+rVV10 can choose the wrong magnetic order, or give one to a crystal that really has none."], "caution": "The crystal's structure or ground state is in some doubt; see the notes after the results.", "structure": {"cell": {"a": 9.71, "b": 9.535, "c": 7.531, "beta": 112.78}, "sites": [["In", "2a", 0, 0, 0], ["In", "4b", -0.0187, 0.2349, 0.5733], ["Np", "2a", 0.5471, 0, 0.1091], ["Cl", "2a", 0.3894, 0, 0.3289], ["Cl", "2a", 0.636, 0, 0.813], ["Cl", "2a", 0.8666, 0, 0.2633], ["Cl", "4b", 0.1452, 0.2619, 0.3138], ["Cl", "4b", 0.3489, 0.1824, 0.8944]], "relaxed_in": "r²SCAN+rVV10", "starting_structure": "a calculated one from the Alexandria database"}, "values": {"band_gap_eV": 1.56, "gap_type": "indirect", "valence_top_at": "zone-boundary point k = (0.5, 0.5, 0)", "conduction_bottom_at": "near k = (0.79, 0, −0.61)", "least_direct_gap_eV": 1.61, "least_direct_gap_at": "zone-boundary point k = (0.5, 0.5, 0)", "band_gap_with_spin_orbit_eV": null}, "ground_state": {"method": "r²SCAN+rVV10", "program": "dft", "energy_above_hull_meV_per_atom": 102, "band_gap_eV": 0.65, "band_gap_with_spin_orbit_eV": 0.66, "magnetic_order": "ferromagnetic", "kind_of_order_is_decided_in_this_method": false}, "notes_on_the_results": {"notes": ["Both edges belong to the majority spin.", "The remaining notes are on the crystal's structure and ground state.", "The crystal's relaxation moved far from the starting structure.", "The magnetic order is undecided, since the lowest states are too close to rank with confidence.", "The gap depends on the order: in r²SCAN+rVV10 and on the same k-points, another state, with opposed spins and no net moment, has a gap that is 0.13 eV wider."]}, "run_times": {"this_property": ["HSE06 single point with band energies, 2 runs (11 atoms, 3×3×3 k-mesh, bands at 7 k-points, spin-polarised): 4.3 to 7.2 min each on 16 vCPUs (Intel Xeon).", "PBEsol+U single point, 2 runs (11 atoms, 9 k-points, spin-polarised): 9 to 41 s each on 4 vCPUs (Intel Xeon).", "PBEsol+U search for the lowest filling of the orbitals (11 atoms, 9 k-points, spin-polarised, light settings): 3.0 min on 4 vCPUs (Intel Xeon).", "Together these used 3.3 vCPU-hours."]}}